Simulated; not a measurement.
{"formula": "LaDy3S6", "space_group": "P2_1/m", "property": "relaxed structure and formation energy", "method": {"name": "r²SCAN", "program": "our DFT code", "known_error": "On compounds of trivalent lanthanides with 4f in the core in our tests, it missed measured volumes by 1.5% and five formation enthalpies by 0.1 eV per atom on average."}, "notes": ["A learned potential took the relaxation's first steps, and DFT finished it. No distortion of lower symmetry was looked for, except any that an order of spins or orbitals brings, so the crystal may be unstable against one.", "The hull is built from a list of measured and predicted phases of these elements, in the same method. Most of those were relaxed by a learned potential and then loosely by DFT, which in a few left the potential's cell as it was.", "A label such as Dy1 counts that element's sites, in the structure's order.", "Our list of phases has no other structure of this formula, so none was compared.", "Dy is calculated as trivalent, with its 4f electrons held in the core, so their moment and levels are left out. Its PAW file is pslibrary's, regenerated with an added f projector that was set by agreement with VASP.", "The gap in r²SCAN is typically 20 to 30% too narrow, by our tests."], "structure": {"cell": {"a": 11.102, "b": 4.013, "c": 11.377, "beta": 108.77}, "sites": [["La", "2e", 0.0509, 0.25, 0.195], ["Dy", "2e", 0.1614, 0.25, 0.5877], ["Dy", "2e", 0.4446, 0.25, 0.333], ["Dy", "2e", 0.6791, 0.25, 0.0016], ["S", "2e", 0.1202, 0.25, 0.963], ["S", "2e", 0.3935, 0.25, 0.5567], ["S", "2e", 0.478, 0.25, 0.1108], ["S", "2e", 0.7308, 0.25, 0.7707], ["S", "2e", 0.8026, 0.25, 0.2514], ["S", "2e", 0.9177, 0.25, 0.5923]], "relaxed_in": "r²SCAN", "before_relaxation": {"source": "a calculated one from the Alexandria database", "space_group": "P2_1/m", "cell": {"a": 11.123, "b": 4.024, "c": 11.398, "beta": 108.71}, "sites": [["La", "2e", 0.0502, 0.25, 0.1943], ["Dy", "2e", 0.1608, 0.25, 0.5876], ["Dy", "2e", 0.4436, 0.25, 0.3329], ["Dy", "2e", 0.6793, 0.25, 0.0013], ["S", "2e", 0.1196, 0.25, 0.9628], ["S", "2e", 0.3941, 0.25, 0.5575], ["S", "2e", 0.478, 0.25, 0.1108], ["S", "2e", 0.7323, 0.25, 0.7711], ["S", "2e", 0.8033, 0.25, 0.2512], ["S", "2e", 0.9173, 0.25, 0.593]]}}, "values": {"formation_energy_eV_per_atom": -2.452, "energy_above_hull_meV_per_atom": 0, "band_gap_eV": 1.37, "gap_is_direct": true, "least_direct_gap_eV": 1.37, "density_g_per_cm3": 5.67, "volume_Å3_per_atom": 24.0, "magnetic_order_without_4f_moments": "none", "dimensions_of_bonding": 3, "is_polar": false, "nearest_neighbours_Å": {"Dy–S": 2.66, "La–S": 2.94}, "neighbours": {"La": "8 S at 2.94 to 3.08 Å", "Dy1 and Dy2": "6 S at 2.66 to 2.80 Å [DyS₆ octahedron, angles 83 to 99°]", "Dy3": "7 S at 2.70 to 2.93 Å", "S1": "2 Dy at 2.93 Å and 3 La (2 at 2.94 and 1 at 2.98 Å)", "S2 and S3": "4 Dy at 2.67 to 2.88 Å", "S4": "3 Dy (2 at 2.78 and 1 at 2.86 Å) and 2 La at 3.07 Å", "S5": "3 Dy (2 at 2.66 and 1 at 2.73 Å) and 1 La at 3.02 Å", "S6": "3 Dy (1 at 2.72 and 2 at 2.80 Å) and 2 La at 3.08 Å"}, "lowest_mixture_of_other_formulas": [{"formula": "LaDyS3", "space_group": "P2_1/m", "share_of_atoms": 0.5, "formation_energy_eV_per_atom": -2.476, "structure_is_by_analogy": true}, {"formula": "Dy2S3", "space_group": "Ia-3", "share_of_atoms": 0.5, "formation_energy_eV_per_atom": -2.404, "structure_is_by_analogy": true}], "energy_above_that_mixture_meV_per_atom": -12}, "notes_on_the_results": {"notes": ["The formation energy is relative to double hcp La, hcp Dy (with weak ferromagnetic 5d moments in r²SCAN; another order or stacking of that metal may lie slightly lower) and orthorhombic S₈.", "The relaxed crystal is itself among the listed phases, one built by analogy with a form of LaY₃S₆.", "Formation energies here have false steps from one lanthanide to the next. The energy above the hull mostly cancels these steps. These calculations overstate the lanthanides' contraction. In our r²SCAN tests against measured cells, insulators' volumes were typically 2% too large with Pr or Nd and 1 to 2% too small with Dy to Tm, against 0.5% too large with Y, La or Lu.", "No moments survive from a start with parallel spins.", "The band gap is direct, at Γ."]}, "run_times": {"relaxation_and_ground_state": ["The learned potential PET-OMat, first guess at the structure, which DFT may not use (20 atoms): 9 s on 4 vCPUs (AMD EPYC).", "Our DFT code, r²SCAN single point (20 atoms, 20 k-points, spin-polarised): 41 s on 4 vCPUs (AMD EPYC).", "Our DFT code, r²SCAN single point (20 atoms, 84 k-points): 12 s on 16 vCPUs (AMD EPYC).", "Our DFT code, r²SCAN relaxation (20 atoms, 20 k-points, 7 steps): 53 s on 16 vCPUs (AMD EPYC).", "Our DFT code, r²SCAN single point with band energies (20 atoms, 20 k-points, bands at 57 k-points): 24 s on 16 vCPUs (AMD EPYC).", "Our DFT code, r²SCAN single point with band energies (20 atoms, 20 k-points, bands at 5 k-points): 27 s on 4 vCPUs (Intel Xeon).", "Together these used 29 vCPU-minutes."]}}